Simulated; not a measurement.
{"formula": "MgRhOsO6", "space_group": "P4_2nm", "property": "effective masses", "method": {"name": "r²SCAN without spin–orbit coupling or phonons, as the bare bands' conductivity masses, averaged over each edge's carriers at 300 K", "program": "The DFT code and BoltzTraP2 26.3.1", "known_error": "We have no test on magnets, whose masses depend strongly on the functional."}, "notes": ["A carrier's mass is the harmonic mean over directions.", "The distance to the next band is the least at one k-point, among the states within 0.1 eV of the edge.", "The masses are averaged over magnetic domains.", "Spin–orbit coupling on its heavy atoms can change the masses markedly.", "The moments are held in their order, which a real crystal may have lost at 300 K. Another order, even of nearly the same energy, can halve or double a heavy mass.", "Values are capped at 50 mₑ. A heavier mass is only rough, and the interpolation's noise can make it far too light.", "The remaining notes are on the crystal's structure and ground state.", "The ground state's band edges weren't searched for again with spin–orbit coupling, so its gap with that may be too wide. The ground state's two gaps alone don't show whether spin–orbit coupling has inverted the bands.", "The magnetic orders were compared without spin–orbit coupling, which is strong on Os, and can change which is lowest.", "r²SCAN can choose the wrong magnetic order, or give one to a crystal that really has none."], "caution": "Some of these results are doubtful; see the notes after them.", "values": {"electron_mass_mₑ": 0.99, "electron_masses_by_direction_mₑ": {"in the ab plane": 0.66, "along c": "over 50"}, "electron_density_of_states_mass_mₑ": 2.7, "effective_density_of_conduction_states_at_300_K_per_cm3": 1.1e+20, "distance_to_the_next_conduction_band_of_its_spin_eV": 0.0, "hole_mass_mₑ": 3.0, "hole_masses_by_direction_mₑ": {"in the ab plane": 3.0, "along c": 2.9}, "hole_density_of_states_mass_mₑ": 3.3, "effective_density_of_valence_states_at_300_K_per_cm3": 1.5e+20, "distance_to_the_next_valence_band_of_its_spin_eV": 0.0}, "structure": {"cell": {"a": 4.573, "c": 9.106}, "sites": [["Mg", "2a", 0, 0, 0], ["Rh", "2a", 0, 0, 0.3293], ["Os", "2a", 0, 0, 0.6683], ["O", "4c", 0.1855, 0.1855, 0.5051], ["O", "4c", 0.1959, 0.1959, 0.8226], ["O", "4c", 0.2085, 0.2085, 0.1676]], "relaxed_in": "r²SCAN", "starting_structure": "a calculated one from the Alexandria database"}, "ground_state": {"method": "r²SCAN", "program": "dft", "energy_above_hull_meV_per_atom": 6, "magnetic_order": "antiferromagnetic"}, "notes_on_the_results": {"notes": ["Electrons: 0.66 mₑ in the ab plane and 69 along c, with a harmonic mean of 0.99. Their density-of-states mass, with all bands and valleys, is 2.72 mₑ. Two bands of one spin meet at the edge, to within 5 meV.", "HSE06 puts a band edge in another valley, so the masses may differ from these.", "The gap of these bands, 0.18 eV, is well under HSE06's, 0.79, but HSE06 can overstate the gaps of such compounds, so either may be the nearer.", "The real crystal may be a metal, without these band edges.", "The magnetic cell is twice as large as the crystal's primitive cell. That folds the bands, so the next band can be the same one, brought from another wavevector.", "The remaining notes are on the crystal's structure and ground state.", "Without a U, the gap in r²SCAN of a compound with moments on an open d shell can be several times too narrow."]}, "run_times": {"this_property": ["r²SCAN single point with band energies, 6 runs (36 atoms, 256 k-points, spin-polarised): from 2.9 min (bands at 46 k-points) to 7.7 min (bands at 320 k-points) on 16 vCPUs (Intel Xeon), summing to 35 min.", "BoltzTraP2, band interpolation and Boltzmann transport (36 atoms, 20 bands, 741 irreducible k-points): 30 s on 4 vCPUs (Intel Xeon).", "Together these used 9.3 vCPU-hours."]}}